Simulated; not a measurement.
{"formula": "RbCa(NH2)3", "space_group": "C2/c", "property": "lattice thermal conductivity", "of": {"temperature_K": 300}, "method": {"name": "harmonic phonons by finite displacements in r²SCAN", "program": "Our DFT code for the forces and phonopy 4.13 for the interpolation, with our own scripts for the force constants and sums", "known_error": "In our tests of r²SCAN, 11 of 136 crystals with a measured structure had an imaginary mode, and in 7 crystals whose lowest mode was at 20i to 73i cm⁻¹, VASP's lay within 9 cm⁻¹ of it."}, "notes": ["The remaining notes are on the crystal's structure and ground state.", "The gap in r²SCAN is typically 20 to 30% too narrow, by our tests."], "structure": {"cell": {"a": 7.096, "b": 11.754, "c": 6.621, "beta": 110.56}, "sites": [["Rb", "4e", 0, 0.2891, 0.25], ["Ca", "4a", 0, 0, 0], ["N", "4e", 0, 0.8399, 0.25], ["N", "8f", 0.2489, 0.0741, 0.3434], ["H", "8f", 0.1156, 0.2146, 0.8237], ["H", "8f", 0.1634, 0.367, 0.6948], ["H", "8f", 0.1519, 0.4916, 0.6017]], "relaxed_in": "r²SCAN", "starting_structure": "a measured one from the Crystallography Open Database"}, "values": {"conductivity_W_per_m_K": null}, "ground_state": {"method": "r²SCAN", "program": "our DFT code", "energy_above_hull_meV_per_atom": 0, "magnetic_order": "none"}, "notes_on_the_results": {"notes": ["No conductivity was calculated, since the Boltzmann equation needs every phonon to be real.", "There are imaginary modes at 5 of the 6 wavevectors that were calculated. The lowest calculated mode is 35i cm⁻¹ at Γ. It has 42% of its kinetic energy on Rb, 26% on Ca, 22% on N and 10% on H. H moves furthest. So the crystal would distort at 0 K, unless zero-point motion prevents it. Heat can make such a structure stable, which harmonic phonons can't show."]}, "run_times": {"this_property": ["Our DFT code, r²SCAN single point (22 atoms, 4×4×4 k-mesh): 13 s on 4 vCPUs (AMD EPYC).", "Our DFT code, r²SCAN single point, 160 runs: from 7 s (22 atoms, 4×4×4 k-mesh) to 22 s (44 atoms, 32 k-points) on 16 vCPUs, summing to 31 min.", "Our DFT code, r²SCAN DFPT permittivity and Born charges with their ground state (22 atoms, 4×4×4 k-mesh, further k-points of its own for the field's response): 16 s on 16 vCPUs (AMD EPYC).", "phonopy, phonon spectrum and thermal properties from given force constants (22 atoms): 21 s on 4 vCPUs (Intel Xeon).", "phonopy, phonon density of states from given force constants (22 atoms): 7 s on 4 vCPUs (Intel Xeon).", "Together these used 8.4 vCPU-hours."]}}